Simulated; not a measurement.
{"formula": "CuInSn", "space_group": "C2/m", "property": "electric field gradients and quadrupole couplings", "method": {"name": "r²SCAN", "program": "dft", "known_error": "In our tests on 74 crystals, 83 quadrupole couplings of various elements lay typically 10% from the measured ones, and within 25% four times in five, though small ones can be far off."}, "notes": ["The gradients are for atoms at rest. Vzz is the tensor's principal value of largest size. A coupling is the size of eQVzz/h, for the isotope's tabulated quadrupole moment Q (Stone, IAEA, INDC(NDS)-0833, 2021).", "Spin–orbit coupling is left out, which can move the gradients at and beside In and Sn. In our tests it moved some heavy elements' by next to nothing, and Bi's in Bi₂Se₃ by over half.", "The remaining notes are on the crystal's structure and ground state.", "r²SCAN puts grey tin, the reference for Sn, about 0.1 eV per atom too far below white tin, the metal (against the real difference in Mehl et al., arXiv:2010.07168). So a metal's formation energy can be about 0.1 eV too high for each Sn atom, as our fit to measured intermetallics also finds, with a wide scatter. That changes its energy above the hull only where elemental Sn is a competing phase."], "caution": "Some of these results are doubtful; see the notes after them.", "values": {"sites": {"Cu": {"Vzz_1e21_V_per_m2": 2.22, "asymmetry": 0.91, "Vzz_axis": "at 83° to its shortest bond (to Cu)", "isotope": "63Cu", "quadrupole_coupling_size_MHz": 11.8, "highest_NQR_line_MHz": 6.68}, "In": {"Vzz_1e21_V_per_m2": -8.93, "asymmetry": 0.02, "isotope": "115In", "quadrupole_coupling_size_MHz": 167, "highest_NQR_line_MHz": 27.8}, "Sn": {"Vzz_1e21_V_per_m2": -10.1, "asymmetry": 0.31}}}, "structure": {"cell": {"a": 12.435, "b": 4.126, "c": 5.101, "beta": 104.15}, "sites": [["Cu", "4i", 0.2278, 0, 0.3516], ["In", "4i", 0.4314, 0, 0.7143], ["Sn", "4i", 0.1544, 0, 0.8187]], "relaxed_in": "r²SCAN", "starting_structure": "a calculated one from the Alexandria database"}, "ground_state": {"method": "r²SCAN", "program": "dft", "energy_above_hull_meV_per_atom": 87, "magnetic_order": "none"}, "notes_on_the_results": {"notes": ["By Löwdin's projections, Cu's d orbitals hold 9.74 electrons, and dxy + dx²−y² − (dxz + dyz)/2 − dz² is −0.01, with z along the axis of Vzz. These counts move charge from anions to cations, so they compare only between sites with like neighbours, and to about 0.03 electron. A positive imbalance makes Vzz more positive, but uneven p orbitals, which aren't counted, often outweigh it.", "At In and Sn, a coarser mesh of k-points may change the gradient by up to a quarter, or by 0.04 × 10²¹ V/m² where it is small.", "Where the asymmetry is near 1, Vzz's sign and axis say little.", "The remaining notes are on the crystal's structure and ground state.", "Another structure of this formula, one from Alexandria in space group F-43m, lies 61 meV per atom below the crystal."]}, "run_times": {"this_property": ["r²SCAN single point with electric field gradients, 2 runs (6 atoms): 13 s (1,625 k-points) and 25 s (3,360 k-points) on 16 vCPUs.", "r²SCAN single point (6 atoms, 720 k-points): 77 s on 4 vCPUs (Intel Xeon).", "Together these used 15 vCPU-minutes."]}}